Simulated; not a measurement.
{"formula": "Nb2Mn12P7", "space_group": "P-6", "property": "relaxed structure and formation energy", "method": {"name": "r²SCAN", "program": "dft", "known_error": "On magnetic metals in our tests, it missed measured formation enthalpies by 0.08 eV per atom and volumes by 2% on average. Its competing phases and elements may have used any of our builds. Put on one zero, their energies agreed within 0.13 meV per atom in nine of ten, but about one magnetic run in fifty ended in another state."}, "notes": ["A learned potential took the relaxation's first steps, and DFT finished it. No distortion of lower symmetry was looked for, except any that an order of spins or orbitals brings, so the crystal may be unstable against one.", "The hull is built from a list of measured and predicted phases of these elements, in the same method. Most of those were relaxed by a learned potential and then loosely by DFT, which in a few left the potential's cell as it was.", "In our tests the cohesive energies of 22 transition metals missed by 0.4 eV per atom on average, and a compound carries its elements' errors in proportion.", "The states at the Fermi level are averaged over about 0.1 eV.", "A label such as Nb1 counts that element's sites, in the structure's order.", "The formation energy is relative to bcc Nb, antiferromagnetic δ-Mn (lower in r²SCAN than its usual form) and black P (measured enthalpies usually start from red P or else from white P, which lies higher).", "Our list of phases has no other structure of this formula, so none was compared.", "r²SCAN can give a metal moments that are too large, or that the real one lacks, and can choose the wrong order.", "r²SCAN's large moments on Mn made several metals' volumes over 5% too large in our tests."], "caution": "Some of these results are doubtful; see the notes after them.", "values": {"formation_energy_eV_per_atom": -0.6, "energy_above_hull_meV_per_atom": 40, "cohesive_energy_eV_per_atom": 4.19, "band_gap_eV": 0.0, "states_at_fermi_level_per_eV_per_atom": 0.45, "unenhanced_sommerfeld_coefficient_mJ_per_K2_per_mol_of_atoms": 1.06, "density_g_per_cm3": 6.68, "volume_Å3_per_atom": 12.58, "magnetic_order": "antiferromagnetic", "kind_of_order_is_decided_in_this_method": true, "net_moment_μB_per_formula_unit": 0.0, "dimensions_of_bonding": 3, "is_polar": false, "nearest_neighbours_Å": {"Mn–P": 2.28, "Nb–P": 2.7}, "neighbours": {"Nb1": "6 P at 2.70 Å, 12 Mn (6 at 3.03, 3 at 3.17 and 3 at 3.23 Å) and 2 Nb at 3.45 Å [NbP₆ trigonal prism]", "Nb2": "6 P at 2.71 Å, 9 Mn (6 at 3.01 and 3 at 3.19 Å) and 2 Nb at 3.45 Å [NbP₆ trigonal prism]", "Mn1 and Mn3": "4 P at 2.28 to 2.35 Å, 5 Mn at 2.53 to 2.77 Å and 3 Nb at 3.01 to 3.23 Å [MnP₄ tetrahedron, angles 94 to 117°]", "Mn2": "4 P (1 at 2.29, 2 at 2.32 and 1 at 2.38 Å), 7 Mn at 2.53 to 2.75 Å and 1 Nb at 3.17 Å [MnP₄ tetrahedron, angles 96 to 118°]", "Mn4": "5 P (1 at 2.48, 2 at 2.49 and 2 at 2.58 Å) and 7 Mn at 2.72 to 2.77 Å", "P1": "9 Mn (3 at 2.29 and 6 at 2.58 Å)", "P2": "7 Mn at 2.28 to 2.49 Å and 2 Nb at 2.71 Å", "P3": "7 Mn at 2.30 to 2.48 Å and 2 Nb at 2.70 Å"}, "lowest_mixture_of_other_formulas": [{"formula": "Mn2P", "space_group": "Pnma", "share_of_atoms": 0.714, "formation_energy_eV_per_atom": -0.553, "structure_is_by_analogy": true}, {"formula": "NbMnP", "space_group": "Pnma", "share_of_atoms": 0.286, "formation_energy_eV_per_atom": -0.86, "structure_is_from": "the Materials Project"}], "energy_above_that_mixture_meV_per_atom": 40}, "structure": {"cell": {"a": 9.402, "c": 3.45}, "sites": [["Nb", "1a", 0, 0, 0], ["Nb", "1d", "1/3", "2/3", 0.5], ["Mn", "3j", 0.0992, 0.3827, 0], ["Mn", "3j", 0.3876, 0.222, 0], ["Mn", "3k", 0.0565, 0.7677, 0.5], ["Mn", "3k", 0.527, 0.0991, 0.5], ["P", "1e", "2/3", "1/3", 0], ["P", "3j", 0.091, 0.6205, 0], ["P", "3k", 0.2401, 0.0448, 0.5]], "relaxed_in": "r²SCAN", "before_relaxation": {"source": "a guess, made by putting other elements into another crystal's structure, and relaxing or resizing it with learned potentials", "space_group": "P-6", "cell": {"a": 9.318, "c": 3.565}, "sites": [["Nb", "1a", 0, 0, 0], ["Nb", "1d", "1/3", "2/3", 0.5], ["Mn", "3j", 0.0982, 0.3787, 0], ["Mn", "3j", 0.3852, 0.2211, 0], ["Mn", "3k", 0.0594, 0.767, 0.5], ["Mn", "3k", 0.5266, 0.1017, 0.5], ["P", "1e", "2/3", "1/3", 0], ["P", "3j", 0.0909, 0.6181, 0], ["P", "3k", 0.2377, 0.0454, 0.5]]}}, "notes_on_the_results": {"notes": ["Through its 6 P, each Nb shares faces with 2 Nb, edges with 12 Mn, and corners with 18 Mn. Through their 4 P, Mn1 and Mn3 each share edges with 3 Nb and 5 Mn, and corners with 2 Nb and 14 Mn (Mn–P–Mn 94 to 138°). Through its 4 P, Mn2 shares edges with 1 Nb and 7 Mn, and corners with 4 Nb and 12 Mn (Mn–P–Mn 96 to 138°). Through its 5 P, Mn4 shares edges with 1 Nb and 11 Mn, and corners with 4 Nb and 12 Mn (Mn–P–Mn 111 to 138°).", "The Mn₂P in the mixture lies 18 meV per atom below a measured form, which is in space group P-62m (COD 1539073).", "The relaxed crystal is itself among the listed phases, one built by analogy with a form of Nb₂Co₁₂P₇.", "A non-collinear magnetic order, of which none was calculated, is likely to be lower.", "In its magnetic order, a distortion strains the crystal by up to 0.6% and shifts atoms by up to 0.06 Å, which is averaged out in the structure that is given."]}, "run_times": {"relaxation_and_ground_state": ["The learned potential PET-OMat, first guess at the structure, which DFT may not use (21 atoms): 11 s on 4 vCPUs (AMD EPYC).", "r²SCAN single point (21 atoms, 63 k-points, spin-polarised): 3.7 min on 4 vCPUs (Intel Xeon).", "r²SCAN single point, 5 runs (21 atoms, 300 k-points, spin-polarised, light settings): 7.7 to 11 min each on 32 vCPUs, summing to 48 min.", "r²SCAN single point, 3 runs (21 atoms, spin-polarised, light settings): from 50 s (176 k-points) to 1.8 min (432 k-points) on 16 vCPUs, summing to 3.5 min.", "r²SCAN relaxation, 9 runs (spin-polarised): from 26 s (21 atoms, 176 k-points, 6 steps) to 2.5 min (42 atoms, 84 k-points, 6 steps) on 16 vCPUs (AMD EPYC), summing to 9.4 min.", "r²SCAN single point, 102 runs (spin-polarised): from 12 s (21 atoms, 176 k-points, light settings) to 6.6 min (21 atoms, 300 k-points, light settings) on 16 vCPUs, summing to 2.1 h.", "r²SCAN single point, with its SCF unconverged, 5 runs (21 atoms, 300 k-points, spin-polarised, light settings): 8.7 to 10 min each on 16 vCPUs, summing to 47 min.", "r²SCAN single point with band energies (42 atoms, 270 k-points, bands at 148 k-points, spin-polarised): 4.5 min on 16 vCPUs (AMD EPYC).", "Together these used 76 vCPU-hours."]}}